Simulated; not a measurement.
{"formula": "Mn2HfSnO6", "space_group": "R3", "property": "magnetic ordering temperature, exchange couplings and magnons", "method": {"name": "r²SCAN+U (U = 1.7 eV on Mn) fit to collinear orders' energies, with a classical Monte Carlo", "program": "The DFT code and UppASD 6.0.2", "known_error": "On oxides and fluorides with a U it was mostly too low, and came within a quarter of the measured ordering temperature for 7 of 9 in our first test but only 1 of 11 in a second, where it gave 0.1 to 2 times the measured one, and it was far too high for a ferromagnetic iodide."}, "notes": ["The couplings are from the energies of collinear orders, with the relaxed crystal held. 14 runs were made, in cells of up to 20 atoms. The k-meshes have 36 to 98 points.", "The Curie–Weiss temperature is much rougher than an ordering temperature, and can have the wrong sign where couplings compete.", "A coupling's neighbours are the number of such pairs that an atom of its first site has, on average.", "With the same couplings, quantum spins S would have mean-field and Curie–Weiss temperatures (S + 1)/S times as large as these classical ones.", "With a U the couplings and magnons may still be too strong. Classical spins order too low, which can hide that in the temperature.", "An element's sites are numbered as they come in the structure.", "The values leave out spin–orbit coupling.", "The remaining notes are on the crystal's structure and ground state.", "In our tests on oxides of divalent Mn or Ni, the gap in r²SCAN with a U was mostly too narrow, by up to 1.8 eV.", "r²SCAN+U can choose the wrong magnetic order, or give one to a crystal that really has none."], "values": {"curie_temperature_K": 38, "mean_field_temperature_K": 58, "curie_weiss_temperature_K": -88, "model_keeps_the_order": true, "magnon_bandwidth_meV": 6.8, "mean_spins_with_what_they_induce_μB": {"Mn1": 5.0, "Mn2": 5.0}, "chief_couplings": [{"pair": "Mn1–Mn2", "distance_Å": 3.89, "neighbours": 3, "spins": "opposed", "J_meV": -2.84}, {"pair": "Mn1–Mn2", "distance_Å": 3.94, "neighbours": 3, "spins": "opposed", "J_meV": -3.29}, {"pair": "Mn1–Mn2", "distance_Å": 6.65, "neighbours": 3, "spins": "opposed", "J_meV": -0.16}, {"pair": "Mn1–Mn1", "distance_Å": 5.39, "neighbours": 6, "spins": "parallel", "J_meV": -0.32}, {"pair": "Mn1–Mn1", "distance_Å": 5.67, "neighbours": 6, "spins": "parallel", "J_meV": -0.52}, {"pair": "Mn2–Mn2", "distance_Å": 5.67, "neighbours": 6, "spins": "parallel", "J_meV": -0.44}]}, "structure": {"cell": {"a": 5.393, "c": 14.23}, "sites": [["Mn", "3a", 0, 0, 0], ["Mn", "3a", 0, 0, 0.4967], ["Hf", "3a", 0, 0, 0.2174], ["Sn", "3a", 0, 0, 0.7154], ["O", "9b", 0.0494, 0.6961, 0.2873], ["O", "9b", 0.0486, 0.3509, 0.7862]], "relaxed_in": "r²SCAN+U (U = 1.7 eV on Mn)", "starting_structure": "a calculated one from the Alexandria database"}, "ground_state": {"method": "r²SCAN+U", "program": "dft", "energy_above_hull_meV_per_atom": 21, "magnetic_order": "ferrimagnetic"}, "notes_on_the_results": {"notes": ["They are fitted to E = −Σ J e·e over pairs of unit vectors, so a positive J favours parallel spins. There are 7 couplings, out to 6.6 Å, which take in those of longer bonds. Of the couplings, 1 is too small to tell from none, and taken as none. The fit misses the energies by 0.09 meV per spin, where those energies span 19 meV per spin.", "All of one atom's couplings add up to: Mn1 +13.9, Mn2 +16.2 meV. In such a sum each counts as positive where it favours this order. In the model, parallel spins lie 19 meV per spin above this order, with the structure held.", "In the model this order is stable against every small turn, so no spiral, canting or other order lies lower.", "The magnons are from linear spin-wave theory without anisotropy, and long waves travel at 2.2 km/s in the fastest direction and 1.7 in the slowest.", "The remaining notes are on the crystal's structure and ground state.", "Its opposed Mn moments are equal, as in an antiferromagnet, and it counts as ferrimagnetic only because no symmetry relates their sites."]}, "run_times": {"this_property": ["r²SCAN+U single point, 7 runs (spin-polarised): from 14 s (10 atoms, 98 k-points) to 24 s (20 atoms, 49 k-points) on 4 vCPUs (AMD EPYC), summing to 2.4 min.", "r²SCAN+U single point, 7 runs (20 atoms, spin-polarised): from 7 s (36 k-points) to 21 s (48 k-points) on 16 vCPUs (AMD EPYC), summing to 92 s.", "UppASD, classical Heisenberg Monte Carlo temperature scan with the model's ground state and spin waves (2 spins and 18 couplings per cell, supercells of some thousands of spins): 30 s on 16 vCPUs (AMD EPYC).", "Together these used 42 vCPU-minutes."]}}